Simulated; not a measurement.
{"formula": "Ba2EuUO6", "space_group": "P2_1/c", "property": "magnetic ground state among collinear orders", "method": {"name": "r²SCAN", "program": "dft", "known_error": "On compounds of Ce, Yb and the actinides in our tests, it told rightly whether a magnet has a net moment or is an antiferromagnet in 29 of 41, and gave moments to 30 of 43 that have no magnetic order. Its competing phases and elements may have used any of our builds. Put on one zero, their energies agreed within 0.13 meV per atom in nine of ten, but about one magnetic run in fifty ended in another state."}, "notes": ["The moments are spins alone, and a site's is that within a sphere whose radius is about 0.4 of its atom's shortest bond.", "A label such as O1 counts that element's sites, in the structure's order.", "The values with spin–orbit coupling rest on a further run, with no atom moved and the spins started along c. All the others leave it out.", "The polarisation is averaged over about 0.1 eV.", "r²SCAN can make the volume of a compound of divalent Eu 5% too small. It also binds trivalent Eu too weakly, by about 0.6 eV for each Eu atom beyond its usual error, in our test against measurement.", "A partly filled 5f shell has several states in r²SCAN, and a calculation can end in one that is up to 0.1 eV per atom above the lowest, with another gap and another ranking of the magnetic orders.", "The moments on uranium are the spins alone, without the orbital moment, which opposes the spin and is usually as large or larger. The real moments on uranium, and their order, may be quite different, or they may vanish.", "r²SCAN can give a metal moments that are too large, or that the real one lacks, and can choose the wrong order."], "caution": "Some of these results are doubtful; see the notes after them.", "structure": {"cell": {"a": 6.232, "b": 6.218, "c": 10.74, "beta": 125.25}, "sites": [["Ba", "4e", 0.2566, 0.024, 0.75], ["Eu", "2a", 0, 0, 0], ["U", "2d", 0.5, 0, 0.5], ["O", "4e", 0.1857, 0.0205, 0.2638], ["O", "4e", 0.2752, 0.7086, 0.0398], ["O", "4e", 0.3376, 0.2329, 0.0448]], "relaxed_in": "r²SCAN", "starting_structure": "a guess, made by putting other elements into another crystal's structure, and relaxing or resizing it with learned potentials"}, "values": {"magnetic_order": "ferromagnetic", "kind_of_order_is_decided_in_this_method": false, "net_moment_μB_per_formula_unit": 7.0, "magnetisation_T": 0.48, "site_moments_μB": {"Eu": 6.2, "U": 0.58, "O1": -0.03, "O2": -0.03, "O3": -0.03}, "spin_polarisation_at_fermi_level_percent": 100, "whole_band_gap_of_the_insulating_spin_eV": 3.75, "with_spin_orbit": {"sizes_of_spin_moments_μB": {"Eu": 6.18, "U": 0.52}, "net_spin_moment_μB_per_formula_unit": 6.92}, "without_it_on_the_same_k_points": {"sizes_of_spin_moments_μB": {"Eu": 6.21, "U": 0.58}, "net_spin_moment_μB_per_formula_unit": 7.0}, "list_of_orders": [{"order": "parallel spins", "energy_meV_per_magnetic_atom": 0}, {"order": "spins opposed in 1/3 of the U–U pairs at 6.22 Å, 1/3 of the Eu–Eu pairs at 6.22 Å and half of the Eu–U pairs at 4.39 Å", "energy_meV_per_magnetic_atom": 0.4}, {"order": "spins opposed in 2/3 of the U–U pairs at 6.22 Å, 2/3 of the Eu–Eu pairs at 6.22 Å and all of the Eu–U pairs at 4.39 Å", "energy_meV_per_magnetic_atom": 0.9}, {"order": "Eu opposed to U (spins opposed in none of the U–U pairs at 6.22 Å, none of the Eu–Eu pairs at 6.22 Å and all of the Eu–U pairs at 4.39 Å)", "energy_meV_per_magnetic_atom": 1.9}]}, "ground_state": {"method": "r²SCAN", "program": "dft", "energy_above_hull_meV_per_atom": 0}, "notes_on_the_results": {"notes": ["By their coarse meshes of k-points, the list's energies can be several meV off.", "Learned potentials relaxed some other structures of this formula and put them higher, and DFT didn't calculate them, so one may still be lower.", "Its Eu has a moment of about 6 μB, which marks it as trivalent, or nearly so. The real trivalent ion has no moment in its ground state, since its orbital moment, which is left out here, cancels its spin. r²SCAN also puts its one empty majority-spin 4f level at or just above the Fermi level, which closes any real gap or makes it far too narrow.", "The magnetic order is undecided, since the lowest states are too close to rank with confidence. One of them has opposed spins and no net moment, and the values are for another.", "This is the lowest state found from 19 collinear starts. The list's distances and energies, per Eu or U atom, are from rougher runs with fewer k-points, on the structure relaxed from parallel spins. With the full k-points, and relaxed only where that promised a gain, the best other state of short period (spins opposed in 2/3 of the U–U pairs at 6.22 Å, 2/3 of Eu–Eu at 6.22 Å and all of Eu–U at 4.39 Å) lies 0.9 meV per Eu or U atom higher. An order that turns over less often, as with two layers up and two down, or unevenly, as with one spin in four, lies closer to parallel spins, at +0.4 meV per Eu or U atom with the full k-points, but isn't counted as the best other state. The list leaves out further states, from +1.0 up.", "It is a half-metal, with its gap in the minority spin. r²SCAN puts europium's filled 4f states too high, which often closes a gap, and then makes its magnetic order and spin polarisation unreliable. In that functional the crystal's electrons nearly fill whole bands, so the real one may well be a semiconductor. r²SCAN puts the filled 5f levels of uranium too high and the empty ones too low, which can close a gap, and then makes its magnetic order and spin polarisation unreliable. Such salts are usually insulators, so the real crystal may well have a gap."]}}